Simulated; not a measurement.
{"formula": "Rb2MnCl2F2", "space_group": "I4/mmm", "property": "relaxed structure and formation energy", "method": {"name": "r²SCAN+U (U = 1.7 eV on Mn)", "program": "dft", "known_error": "On oxides and halides with a U in our tests, it missed measured formation enthalpies by 0.03 eV per atom and volumes by 1% on average. Its competing phases and elements may have used any of our builds. Put on one zero, their energies agreed within 0.13 meV per atom in nine of ten, but about one magnetic run in fifty ended in another state."}, "notes": ["A learned potential took the relaxation's first steps, and DFT finished it. No distortion of lower symmetry was looked for, except any that an order of spins or orbitals brings, so the crystal may be unstable against one.", "The hull is built from a list of measured and predicted phases of these elements, in the same method. Most of those were relaxed by a learned potential and then loosely by DFT, which in a few left the potential's cell as it was.", "The energies of the metals with a U, and of O₂, F₂ and Cl₂, each have a shift that is fitted to measured formation enthalpies.", "In our tests on fluorides of Cr and Co, the method favoured the metal's higher valence by about 0.2 eV per metal atom, which bears on the energy above the hull.", "The formation energy is relative to bcc Rb, Mn's fitted energy, Cl₂'s fitted energy and F₂'s fitted energy.", "Our list of phases has no other structure of this formula, so none was compared.", "Its gap is called direct or indirect in the zone of the magnetic cell, which is twice as large as the crystal's primitive cell and folds its bands.", "In our tests on five chlorides and bromides, the gap in r²SCAN with a U was up to 1.5 eV too narrow. We have tested no fluoride, whose gap may be several eV too narrow.", "r²SCAN+U can choose the wrong magnetic order, or give one to a crystal that really has none."], "values": {"formation_energy_eV_per_atom": -2.526, "energy_above_hull_meV_per_atom": 17, "band_gap_eV": 4.82, "gap_is_direct": false, "least_direct_gap_eV": 4.99, "density_g_per_cm3": 3.54, "volume_Å3_per_atom": 22.41, "magnetic_order": "antiferromagnetic", "kind_of_order_is_decided_in_this_method": true, "net_moment_μB_per_formula_unit": 0.0, "dimensions_of_bonding": 3, "is_polar": false, "nearest_neighbours_Å": {"Mn–F": 2.23, "Mn–Cl": 2.5, "Rb–F": 3.0}, "neighbours": {"Rb": "4 F at 3.00 Å and 5 Cl (4 at 3.19 and 1 at 3.37 Å)", "Mn": "4 F at 2.23 Å and 2 Cl at 2.50 Å [MnF₄Cl₂ octahedron]", "Cl": "1 Mn at 2.50 Å and 5 Rb (4 at 3.19 and 1 at 3.37 Å)", "F": "2 Mn at 2.23 Å (180° apart) and 4 Rb at 3.00 Å"}, "shortest_distances_of_other_pairs_Å": {"Rb–Mn": 3.74}, "lowest_mixture_of_other_formulas": [{"formula": "RbMnF3", "space_group": "Pm-3m", "share_of_atoms": 0.476, "formation_energy_eV_per_atom": -3.043, "structure_is_from": "the Materials Project"}, {"formula": "Rb2MnCl4", "space_group": "I4/mmm", "share_of_atoms": 0.333, "formation_energy_eV_per_atom": -2.02, "structure_is_from": "the Materials Project"}, {"formula": "RbCl", "space_group": "Fm-3m", "share_of_atoms": 0.191, "formation_energy_eV_per_atom": -2.213, "structure_is_from": "the Materials Project"}], "energy_above_that_mixture_meV_per_atom": 17}, "structure": {"cell": {"a": 4.462, "c": 15.764}, "sites": [["Rb", "4e", 0, 0, 0.3728], ["Mn", "2a", 0, 0, 0], ["Cl", "4e", 0, 0, 0.1588], ["F", "4c", 0, 0.5, 0]], "relaxed_in": "r²SCAN+U (U = 1.7 eV on Mn)", "before_relaxation": {"source": "a calculated one from the Alexandria database", "space_group": "I4/mmm", "cell": {"a": 4.519, "c": 16.134}, "sites": [["Rb", "4e", 0, 0, 0.3709], ["Mn", "2a", 0, 0, 0], ["Cl", "4e", 0, 0, 0.1568], ["F", "4c", 0, 0.5, 0]]}}, "notes_on_the_results": {"notes": ["Through its 2 Cl and 4 F, Mn shares corners with 4 Mn (Mn–F–Mn 180°). That count leaves out Rb.", "The relaxed crystal is itself among the listed phases, one from Alexandria.", "Occupations of the d shells' natural orbitals, out of 1 for each spin, with U = 1.7 eV on Mn: Mn, majority 1.00 × 3, 0.99 × 2 and minority 0.09, 0.06, 0.02 × 3."]}, "run_times": {"relaxation_and_ground_state": ["The learned potential PET-OMat, first guess at the structure, which DFT may not use (7 atoms): 9 s on 4 vCPUs (AMD EPYC).", "r²SCAN+U single point, 9 runs (spin-polarised): from 9 s (7 atoms, 75 k-points) to 17 s (7 atoms, 288 k-points) on 4 vCPUs (Intel Xeon), summing to 1.9 min.", "r²SCAN+U single point (14 atoms, 144 k-points, spin-polarised): 12 s on 16 vCPUs (Intel Xeon).", "r²SCAN+U relaxation (7 atoms, 75 k-points, spin-polarised, 6 steps): 18 s on 4 vCPUs (Intel Xeon).", "r²SCAN+U single point with band energies, 3 runs (14 atoms, 144 k-points, spin-polarised): from 13 s (bands at 7 k-points) to 26 s (bands at 52 k-points) on 16 vCPUs (Intel Xeon), summing to 54 s.", "Together these used 27 vCPU-minutes."]}}